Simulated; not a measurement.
{"formula": "Ba5SrBi4", "space_group": "C2/m", "property": "relaxed structure and formation energy", "method": {"name": "r²SCAN+rVV10", "program": "our DFT code"}, "notes": ["A learned potential took the relaxation's first steps, and DFT finished it. No distortion of lower symmetry was looked for, except any that an order of spins or orbitals brings, so the crystal may be unstable against one.", "The values with spin–orbit coupling rest on a further run, with no atom moved. All the others leave it out. In our tests on six compounds, our DFT code and VASP differed by 0.01 eV per atom on average in the coupling's effect on the formation energy.", "The hull is built from a list of measured and predicted phases of these elements, in the same method. Most of those were relaxed by a learned potential and then loosely by DFT, which in a few left the potential's cell as it was.", "Without spin–orbit coupling, which lowers free atoms of Tl, Pb, Bi and Po, the cohesive energy is too high.", "A label such as Ba1 counts that element's sites, in the structure's order.", "The formation energy is relative to bcc Ba, fcc Sr (ferromagnetic in r²SCAN+rVV10, unlike the real metal; the moments lower that metal by about 8 meV per Sr atom) and rhombohedral Bi.", "Our list of phases has no other structure of this formula, so none was compared."], "caution": "Some of these results are doubtful; see the notes after them.", "structure": {"cell": {"a": 18.2, "b": 5.764, "c": 8.634, "beta": 89.9}, "sites": [["Ba", "2a", 0, 0, 0], ["Ba", "4i", 0.3411, 0, 0.9857], ["Ba", "4i", 0.3414, 0, 0.5179], ["Sr", "2c", 0, 0, 0.5], ["Bi", "4i", 0.1852, 0, 0.2498], ["Bi", "4i", 0.485, 0, 0.2549]], "relaxed_in": "r²SCAN+rVV10", "before_relaxation": {"source": "a calculated one from the Alexandria database", "space_group": "C2/m", "cell": {"a": 18.574, "b": 5.83, "c": 8.715, "beta": 90.17}, "sites": [["Ba", "2a", 0, 0, 0], ["Ba", "4i", 0.3403, 0, 0.9876], ["Ba", "4i", 0.3416, 0, 0.5164], ["Sr", "2c", 0, 0, 0.5], ["Bi", "4i", 0.1847, 0, 0.2498], ["Bi", "4i", 0.4855, 0, 0.2555]]}}, "values": {"formation_energy_eV_per_atom": -1.092, "energy_above_hull_meV_per_atom": 75, "cohesive_energy_eV_per_atom": 3.42, "band_gap_eV": 0.0, "states_at_fermi_level_per_eV_per_atom": 0.07, "unenhanced_sommerfeld_coefficient_mJ_per_K2_per_mol_of_atoms": 0.16, "density_g_per_cm3": 5.9, "volume_Å3_per_atom": 45.29, "magnetic_order": "none", "formation_energy_with_spin_orbit_eV_per_atom": -1.08, "band_gap_with_spin_orbit_eV": 0.0, "states_at_fermi_level_with_spin_orbit_per_eV_per_atom": 0.09, "dimensions_of_bonding": 3, "is_polar": false, "nearest_neighbours_Å": {"Ba–Bi": 3.46, "Sr–Bi": 3.59}, "neighbours": {"Ba1": "6 Bi (4 at 3.64 and 2 at 4.01 Å), 4 Ba at 4.08 Å and 2 Sr at 4.32 Å", "Ba2": "5 Bi at 3.50 to 3.78 Å and 5 Ba (1 at 4.04, 2 at 4.08 and 2 at 4.40 Å)", "Ba3": "5 Bi at 3.46 to 3.72 Å, 3 Ba (1 at 4.04 and 2 at 4.41 Å) and 2 Sr at 4.08 Å", "Sr": "6 Bi (4 at 3.59 and 2 at 4.00 Å) and 6 Ba (4 at 4.08 and 2 at 4.32 Å)", "Bi1": "7 Ba at 3.54 to 4.01 Å and 1 Sr at 4.00 Å", "Bi2": "6 Ba at 3.46 to 3.78 Å and 2 Sr at 3.59 Å"}, "lowest_mixture_of_other_formulas": [{"formula": "Ba3Bi2", "space_group": "I-42d", "share_of_atoms": 0.833, "formation_energy_eV_per_atom": -1.177, "structure_is_by_analogy": true}, {"formula": "Sr3Bi2", "space_group": "R-3", "share_of_atoms": 0.167, "formation_energy_eV_per_atom": -1.116, "structure_is_by_analogy": true}], "energy_above_that_mixture_meV_per_atom": 75}, "notes_on_the_results": {"notes": ["The states at the Fermi level are averaged over about 0.1 eV. Its bands overlap so little that this average may be what gives it most of them, so they and the Sommerfeld coefficient are only rough.", "No moments survive from a start with parallel spins.", "It has no gap, as the valence and conduction bands overlap, by at least 0.06 eV.", "With spin–orbit coupling it has no gap, as the valence and conduction bands overlap by at least 0.12 eV. Without it there is none, as they overlap by at least 0.06 eV. The two overlaps come from different k-points, so a change in them needn't all be the coupling's.", "Its bands, in r²SCAN+rVV10, touch or overlap only slightly, and that functional can close a real gap."], "on_the_method": {"known_error": "On compounds with a large volume per atom in our tests, it missed measured formation enthalpies by 0.06 eV per atom and volumes by 1.7% on average. Its competing phases and elements may have used any of our builds. Put on one zero, their energies agreed within 0.13 meV per atom in nine of ten, but about one magnetic run in fifty ended in another state."}}, "run_times": {"relaxation_and_ground_state": ["The learned potential PET-MAD, first guess at the structure, which DFT may not use (10 atoms): 15 s on 4 vCPUs (AMD EPYC).", "Our DFT code, r²SCAN+rVV10 single point, 2 runs (10 atoms): 16 s (72 k-points, light settings) and 21 s (24 k-points, spin-polarised) on 4 vCPUs (AMD EPYC).", "Our DFT code, r²SCAN+rVV10 single point (10 atoms, 72 k-points, spin-polarised, light settings): 8 s on 16 vCPUs (AMD EPYC).", "Our DFT code, r²SCAN+rVV10 relaxation, 2 runs (10 atoms): 14 s (192 k-points, 2 steps) and 16 s (120 k-points, 6 steps) on 16 vCPUs (AMD EPYC).", "Our DFT code, r²SCAN+rVV10 single point with band energies, 2 runs (10 atoms, 120 k-points): 11 s (bands at 29 k-points) and 16 s (bands at 157 k-points) on 16 vCPUs (AMD EPYC).", "Our DFT code, r²SCAN+rVV10 single point with density of states (10 atoms, 50 k-points, 400-point k-mesh for the density of states): 24 s on 16 vCPUs (AMD EPYC).", "Our DFT code, r²SCAN+rVV10+SOC single point with density of states (10 atoms, 50 k-points, 400-point k-mesh for the density of states): 3.4 min on 16 vCPUs (AMD EPYC).", "Our DFT code, r²SCAN+rVV10+SOC single point with band energies (10 atoms, 50 k-points, bands at 12 k-points): 20 s on 16 vCPUs (AMD EPYC).", "Together these used 87 vCPU-minutes."]}}